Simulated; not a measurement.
{"material": "amorphous Si₀.₆Tb₀.₄O₁.₈ on monolayer WS₂", "family": "amorphous insulators on monolayer channels", "design": {"channel": "WS2", "host": "Si", "guest": "Tb", "share": 0.4, "nitrogen": 0}, "what": "one periodic stack of amorphous Si₀.₆Tb₀.₄O₁.₈ and monolayer WS₂, with two interfaces", "formula": "Tb16W12H8O76S24Si24", "method": "A stack is periodic, with one perfect trigonal prismatic sheet of 12 formula units between the two faces of a film of the insulator. The film was melted and quenched alone by the learned potential PET-MAD, with every mass set to 25 u, and four hydrogens on each face, which extra anions balance (two H₂O in an oxide). Restraints kept it within 21 Å, the anions apart, and each hydrogen on an anion near its face. That potential, with D3's dispersion, laid the sheet on the film and set the stack's height. Then r²SCAN+rVV10 relaxed its atoms for up to about eight steps at Γ, and r²SCAN at one other k-point lined up the sheet and the film's middle by the potentials at their atoms. The insulator's edges are medians over 6 cells of the glass alone, which PET-MAD quenched and r²SCAN relaxed. They are from PBE0 with 1/ε∞ of exact exchange, in one snapshot of PET-MAD's zero-point and 300 K vibrations. The sheet is cut from the 2H crystal, as r²SCAN+rVV10 relaxes that. Its edges are the free sheet's in HSE06, each moved as spin–orbit coupling moves r²SCAN's. The code is our DFT code, but for the crystal, the spin–orbit shifts and the glass's ε∞, which are VASP's.", "check_against_measurements": {"summary": "This method failed its check, against 20 barriers for holes by photoemission on MoS₂ and WS₂ of one or more layers. A change of insulator was 1.31 eV off (root mean square), where 0.5 was allowed and predicting no change gives 1.28. The values were 1.0 eV off, and the worst, one each of TiO₂ and ZnO, 2.5 eV. Three changes of channel on silica were 0.95 eV off, against 0.57. Six conduction edges by internal photoemission were from 0.4 eV too low to 1.4 eV too high. These figures are from before hydrogen was tethered to the anions in the melt. The channel's gap, which the barrier for electrons subtracts, is unchecked, as are the density, the permittivity and the bonds.", "properties": {}}, "known_limit": "Where our DFT code holds a lanthanide's 4f shell in the core, it uses pslibrary's PAW files with an added f projector. That projector was set by agreement with VASP, so a repeat in VASP isn't wholly independent.", "caveats": ["The barriers rest on the dipoles of the film's faces, which the potential and the assumed amount of hydrogen set, and the standard errors leave that out. The potential feels no long-range field, and nothing keeps a film unpolarised. So a stack's barriers are for the film's middle, between faces whose own can differ by 2 eV. An insulator that is grown on a sheet may meet it quite differently, and its screening of the sheet's gap isn't included.", "A stack has a gap if r²SCAN gives it over 0.3 eV at its one k-point. The others are averaged in, and the mean is unsound if they are the majority.", "The learned potential treated Tb as Y. DFT has Tb with its 4f shell in the core, so the edges leave out any 4f levels.", "By our own rule, a cell is partly crystallised if its cations' strongest Bragg peak is over half a perfect crystal's. Glassy ones have 0.15 to 0.4 of it, and some lie between.", "The hybrid's gaps of these glasses can miss those of real films by about 2 eV either way. Silica's is 9.9 eV against a measured 8.9 (Afanas'ev and Stesmans, 2000).", "The quick quench leaves defects in some films, such as molecules of water, or silicon with under four anions."], "against_photoemission": "This very pair wasn't compared. In the check's SiO₂ on monolayer WS₂, the barrier for holes is 0.97 eV above one group's measured value. In the check's SiO₂ on multilayer WS₂, the insulator's conduction edge over the channel's valence edge is 0.59 eV above one group's measured value, and the barrier for holes is 0.85 eV above one group's measured value. This design may miss by another amount.", "this_stack": {"electron_barrier_ev": 1.875, "hole_barrier_ev": 3.417, "r2scan_gap_at_one_k_point_ev": 2.482}, "mean_of_all_stacks": {"electron_barrier_ev": 2.504, "hole_barrier_ev": 2.789, "percent_with_a_gap": 100.0}, "partly_crystallised": false, "strongest_bragg_peak_of_the_cations": 0.171, "closest_pair_across_without_hydrogen": {"atoms": "S–O", "angstrom": 2.88}, "hydrogens_on_no_anion": 0, "oxygens_with_two_or_more_hydrogens": 0, "silicons_with_under_four_anions": 0, "quench_ps": 14.4, "structure_from_learned_potential": {"lattice_angstrom": [[10.97, 0.0, 0.0], [-5.485, 9.5, 0.0], [0.0, 0.0, 25.992]], "sites_fractional": [["W", 0.1756, 0.6613, 0.0573], ["S", 0.8417, 0.3283, 0.9968], ["S", 0.8402, 0.3279, 0.117], ["W", 0.3423, 0.9942, 0.0574], ["S", 0.0088, 0.6625, 0.9973], ["S", 0.0082, 0.662, 0.1166], ["W", 0.1755, 0.162, 0.0577], ["S", 0.842, 0.8286, 0.9977], ["S", 0.8415, 0.8281, 0.1173], ["W", 0.3412, 0.4946, 0.0574], ["S", 0.0083, 0.1611, 0.9976], ["S", 0.008, 0.1619, 0.1174], ["W", 0.508, 0.8275, 0.0574], ["S", 0.1746, 0.4945, 0.9972], ["S", 0.1744, 0.4948, 0.1176], ["W", 0.5081, 0.3281, 0.057], ["S", 0.1773, 0.9962, 0.9985], ["S", 0.1756, 0.9956, 0.1178], ["W", 0.6742, 0.6608, 0.0572], ["S", 0.3411, 0.3275, 0.9971], ["S", 0.3423, 0.3283, 0.1174], ["W", 0.8411, 0.9948, 0.0575], ["S", 0.5078, 0.661, 0.9971], ["S", 0.508, 0.661, 0.1175], ["W", 0.6752, 0.1612, 0.0567], ["S", 0.3419, 0.8281, 0.9972], ["S", 0.3415, 0.8277, 0.1177], ["W", 0.8413, 0.4944, 0.057], ["S", 0.5084, 0.1614, 0.9967], ["S", 0.509, 0.1613, 0.116], ["W", 0.0092, 0.8291, 0.0575], ["S", 0.6749, 0.4945, 0.997], ["S", 0.6748, 0.4941, 0.1171], ["W", 0.0079, 0.3287, 0.0574], ["S", 0.675, 0.9939, 0.9974], ["S", 0.6748, 0.9957, 0.1174], ["O", 0.3728, 0.9478, 0.3842], ["Si", 0.9359, 0.7743, 0.7549], ["O", 0.0963, 0.3375, 0.8091], ["O", 0.3504, 0.524, 0.4565], ["Tb", 0.2473, 0.3481, 0.2988], ["O", 0.263, 0.6987, 0.6249], ["O", 0.4707, 0.4133, 0.6097], ["Tb", 0.0223, 0.478, 0.782], ["O", 0.1144, 0.1389, 0.3193], ["Tb", 0.3351, 0.5776, 0.6741], ["O", 0.7788, 0.7891, 0.5514], ["O", 0.7804, 0.0361, 0.5499], ["Si", 0.0853, 0.9766, 0.8402], ["O", 0.6313, 0.4955, 0.5269], ["O", 0.2187, 0.1803, 0.5818], ["Si", 0.302, 0.3424, 0.5952], ["O", 0.6925, 0.7474, 0.6672], ["O", 0.3357, 0.0095, 0.4742], ["Si", 0.3378, 0.5422, 0.3933], ["O", 0.4915, 0.5399, 0.724], ["O", 0.9526, 0.5117, 0.2265], ["O", 0.9513, 0.6161, 0.6446], ["O", 0.2523, 0.0448, 0.8318], ["O", 0.3751, 0.7211, 0.5272], ["Tb", 0.5714, 0.677, 0.5095], ["O", 0.7301, 0.267, 0.3472], ["Si", 0.657, 0.6265, 0.7115], ["O", 0.1874, 0.4187, 0.3737], ["Si", 0.0683, 0.533, 0.2714], ["O", 0.5206, 0.7673, 0.6076], ["O", 0.7218, 0.3958, 0.5972], ["O", 0.5263, 0.1678, 0.8464], ["O", 0.8719, 0.3876, 0.7057], ["O", 0.0539, 0.9471, 0.901], ["O", 0.1425, 0.6814, 0.4381], ["O", 0.9431, 0.9998, 0.616], ["O", 0.075, 0.3871, 0.2765], ["O", 0.0223, 0.8861, 0.7103], ["O", 0.701, 0.0112, 0.6539], ["O", 0.9484, 0.6301, 0.7424], ["O", 0.365, 0.6974, 0.3843], ["Si", 0.1189, 0.0384, 0.3633], ["O", 0.5018, 0.7936, 0.7064], ["Tb", 0.1855, 0.7554, 0.3474], ["O", 0.5565, 0.1419, 0.6759], ["O", 0.0133, 0.0307, 0.4102], ["Tb", 0.8844, 0.658, 0.5704], ["O", 0.1062, 0.4714, 0.5001], ["Tb", 0.1531, 0.8133, 0.6608], ["O", 0.7909, 0.2755, 0.802], ["O", 0.7059, 0.1064, 0.8856], ["Si", 0.0085, 0.1065, 0.4617], ["O", 0.6692, 0.4605, 0.3908], ["O", 0.719, 0.6884, 0.3367], ["O", 0.4114, 0.326, 0.8316], ["O", 0.8713, 0.1276, 0.4549], ["Si", 0.8575, 0.5223, 0.6919], ["Si", 0.0571, 0.194, 0.7774], ["O", 0.6089, 0.9066, 0.4738], ["O", 0.2736, 0.1296, 0.3931], ["O", 0.5061, 0.289, 0.3169], ["Si", 0.0283, 0.5416, 0.467], ["O", 0.4118, 0.3836, 0.2459], ["O", 0.9199, 0.5598, 0.5053], ["Si", 0.6136, 0.3046, 0.3617], ["Si", 0.6579, 0.1458, 0.8316], ["O", 0.9994, 0.5365, 0.3282], ["Tb", 0.1051, 0.1148, 0.6707], ["O", 0.4429, 0.6612, 0.8258], ["Si", 0.3882, 0.785, 0.5837], ["O", 0.6937, 0.5019, 0.2582], ["Tb", 0.9485, 0.3355, 0.3581], ["O", 0.096, 0.8889, 0.3469], ["O", 0.1459, 0.2602, 0.4728], ["O", 0.0172, 0.0678, 0.8189], ["O", 0.4269, 0.949, 0.5816], ["O", 0.5967, 0.0165, 0.789], ["O", 0.3288, 0.9116, 0.721], ["O", 0.2236, 0.3601, 0.6446], ["O", 0.7067, 0.5161, 0.6921], ["Si", 0.3714, 0.0729, 0.4159], ["O", 0.9389, 0.1454, 0.7326], ["Si", 0.6169, 0.8437, 0.6608], ["O", 0.1689, 0.6849, 0.819], ["Tb", 0.3794, 0.8244, 0.4525], ["Si", 0.2179, 0.4192, 0.494], ["Tb", 0.7413, 0.153, 0.7248], ["O", 0.7668, 0.7156, 0.7583], ["O", 0.5325, 0.2133, 0.4151], ["Si", 0.7319, 0.0596, 0.4918], ["O", 0.2007, 0.2335, 0.7466], ["Si", 0.4023, 0.0772, 0.7032], ["O", 0.2116, 0.6806, 0.2711], ["Si", 0.5393, 0.3582, 0.2578], ["Si", 0.5777, 0.3825, 0.5752], ["O", 0.2841, 0.0643, 0.6608], ["Tb", 0.7125, 0.3754, 0.4728], ["Si", 0.8767, 0.9593, 0.5609], ["O", 0.4943, 0.2209, 0.5555], ["O", 0.3074, 0.4407, 0.5467], ["O", 0.0986, 0.8368, 0.5817], ["O", 0.0044, 0.8237, 0.8114], ["Tb", 0.389, 0.7993, 0.7781], ["Tb", 0.6352, 0.1422, 0.5952], ["O", 0.5604, 0.2514, 0.22], ["O", 0.9901, 0.0123, 0.5125], ["O", 0.2352, 0.5691, 0.7432], ["Si", 0.4045, 0.183, 0.816], ["O", 0.6899, 0.1779, 0.5053], ["O", 0.9105, 0.4157, 0.4311], ["Tb", 0.2753, 0.0309, 0.5532], ["O", 0.6422, 0.6598, 0.4364], ["O", 0.4268, 0.1728, 0.7541], ["O", 0.4532, 0.5084, 0.3653], ["Si", 0.6252, 0.5862, 0.3821], ["Tb", 0.3418, 0.4446, 0.7908], ["H", 0.9897, 0.5791, 0.1987], ["H", 0.7754, 0.495, 0.2477], ["H", 0.7306, 0.6437, 0.3061], ["H", 0.4831, 0.1571, 0.2167], ["H", 0.5205, 0.6947, 0.8494], ["H", 0.1292, 0.7388, 0.8331], ["H", 0.8008, 0.1235, 0.8862], ["H", 0.9589, 0.9017, 0.9138]]}, "structure_after_r2scan": {"lattice_angstrom": [[10.97, 0.0, 0.0], [-5.485, 9.5, 0.0], [0.0, 0.0, 25.992]], "sites_fractional": [["W", 0.1961, 0.6302, 0.0547], ["S", 0.8625, 0.2971, 0.9943], ["S", 0.8616, 0.2968, 0.1152], ["W", 0.3629, 0.9631, 0.0549], ["S", 0.029, 0.6307, 0.9943], ["S", 0.0291, 0.6308, 0.1143], ["W", 0.1961, 0.1304, 0.055], ["S", 0.8615, 0.7968, 0.995], ["S", 0.862, 0.7965, 0.1153], ["W", 0.362, 0.4631, 0.0549], ["S", 0.0289, 0.131, 0.9949], ["S", 0.0293, 0.1308, 0.1154], ["W", 0.5289, 0.7964, 0.0549], ["S", 0.1955, 0.4633, 0.9944], ["S", 0.1956, 0.4637, 0.1154], ["W", 0.5286, 0.2963, 0.0547], ["S", 0.1981, 0.9643, 0.9951], ["S", 0.1963, 0.9639, 0.1155], ["W", 0.6949, 0.6295, 0.0549], ["S", 0.3619, 0.2965, 0.9943], ["S", 0.3625, 0.2968, 0.1153], ["W", 0.8622, 0.9639, 0.0552], ["S", 0.5284, 0.6297, 0.9944], ["S", 0.5286, 0.6296, 0.1154], ["W", 0.6958, 0.1301, 0.0545], ["S", 0.3626, 0.7967, 0.9943], ["S", 0.3623, 0.7962, 0.1153], ["W", 0.8615, 0.4632, 0.0546], ["S", 0.5288, 0.1298, 0.9942], ["S", 0.5293, 0.1294, 0.1147], ["W", 0.0296, 0.798, 0.0547], ["S", 0.6949, 0.463, 0.9943], ["S", 0.695, 0.4631, 0.1152], ["W", 0.0287, 0.2973, 0.055], ["S", 0.6958, 0.9628, 0.9947], ["S", 0.6953, 0.9637, 0.1153], ["O", 0.3657, 0.9555, 0.3833], ["Si", 0.9327, 0.7876, 0.7561], ["O", 0.0964, 0.3504, 0.8107], ["O", 0.3419, 0.5368, 0.4557], ["Tb", 0.2317, 0.353, 0.2973], ["O", 0.2591, 0.7099, 0.6263], ["O", 0.4656, 0.4225, 0.6105], ["Tb", 0.017, 0.4883, 0.7848], ["O", 0.0972, 0.1448, 0.3217], ["Tb", 0.3311, 0.588, 0.6759], ["O", 0.7737, 0.7999, 0.552], ["O", 0.7765, 0.0476, 0.5503], ["Si", 0.0854, 0.9895, 0.8407], ["O", 0.6273, 0.5066, 0.5282], ["O", 0.2138, 0.1914, 0.5824], ["Si", 0.2975, 0.3538, 0.5953], ["O", 0.686, 0.7556, 0.6674], ["O", 0.3266, 0.0158, 0.473], ["Si", 0.3319, 0.5525, 0.3922], ["O", 0.4881, 0.5522, 0.7264], ["O", 0.9307, 0.5164, 0.2301], ["O", 0.9463, 0.6243, 0.6459], ["O", 0.2515, 0.0545, 0.8308], ["O", 0.3678, 0.7299, 0.5283], ["Tb", 0.5641, 0.6855, 0.5111], ["O", 0.7193, 0.2728, 0.3471], ["Si", 0.6531, 0.6382, 0.7128], ["O", 0.181, 0.4296, 0.3729], ["Si", 0.0498, 0.5343, 0.2727], ["O", 0.517, 0.7803, 0.6079], ["O", 0.7152, 0.4033, 0.5982], ["O", 0.5248, 0.1783, 0.8475], ["O", 0.8667, 0.3991, 0.7085], ["O", 0.057, 0.9627, 0.9016], ["O", 0.136, 0.6844, 0.4383], ["O", 0.9372, 0.0084, 0.6174], ["O", 0.0552, 0.3875, 0.2769], ["O", 0.0189, 0.899, 0.7115], ["O", 0.6988, 0.0223, 0.6541], ["O", 0.9448, 0.6434, 0.7436], ["O", 0.3598, 0.7078, 0.3825], ["Si", 0.109, 0.0441, 0.3639], ["O", 0.4996, 0.8065, 0.7074], ["Tb", 0.1766, 0.7593, 0.3475], ["O", 0.5528, 0.1519, 0.6761], ["O", 0.0085, 0.0325, 0.4132], ["Tb", 0.8767, 0.6655, 0.5715], ["O", 0.0975, 0.4758, 0.5014], ["Tb", 0.1492, 0.824, 0.662], ["O", 0.7897, 0.2839, 0.8046], ["O", 0.6967, 0.1064, 0.8869], ["Si", 0.0045, 0.1148, 0.4628], ["O", 0.6606, 0.4678, 0.39], ["O", 0.7136, 0.7002, 0.338], ["O", 0.4096, 0.3361, 0.8332], ["O", 0.867, 0.1351, 0.455], ["Si", 0.8535, 0.5339, 0.6939], ["Si", 0.0579, 0.2085, 0.7781], ["O", 0.6046, 0.9136, 0.4745], ["O", 0.2664, 0.1378, 0.3916], ["O", 0.4972, 0.2959, 0.3153], ["Si", 0.0201, 0.5463, 0.4679], ["O", 0.3994, 0.3923, 0.2456], ["O", 0.9133, 0.5674, 0.5058], ["Si", 0.6035, 0.3121, 0.3606], ["Si", 0.655, 0.1539, 0.8333], ["O", 0.9871, 0.5385, 0.3305], ["Tb", 0.1033, 0.1274, 0.6715], ["O", 0.4405, 0.6755, 0.8293], ["Si", 0.3827, 0.7956, 0.5845], ["O", 0.68, 0.514, 0.2577], ["Tb", 0.9363, 0.3343, 0.359], ["O", 0.0884, 0.8962, 0.3465], ["O", 0.1429, 0.2696, 0.4722], ["O", 0.0191, 0.0817, 0.819], ["O", 0.4201, 0.9593, 0.5818], ["O", 0.5933, 0.0274, 0.7895], ["O", 0.3256, 0.9243, 0.7222], ["O", 0.218, 0.3723, 0.644], ["O", 0.7022, 0.527, 0.6936], ["Si", 0.3631, 0.0801, 0.4148], ["O", 0.939, 0.16, 0.7335], ["Si", 0.6131, 0.8548, 0.6613], ["O", 0.1641, 0.6963, 0.8213], ["Tb", 0.3738, 0.8316, 0.4522], ["Si", 0.213, 0.4288, 0.4937], ["Tb", 0.7377, 0.1635, 0.7258], ["O", 0.7635, 0.7293, 0.7591], ["O", 0.5228, 0.2212, 0.4143], ["Si", 0.7268, 0.0676, 0.4919], ["O", 0.2018, 0.2503, 0.747], ["Si", 0.3998, 0.0895, 0.704], ["O", 0.1949, 0.6801, 0.2712], ["Si", 0.528, 0.368, 0.2564], ["Si", 0.572, 0.3914, 0.5757], ["O", 0.2814, 0.0764, 0.6618], ["Tb", 0.7025, 0.3833, 0.4726], ["Si", 0.8716, 0.9695, 0.5622], ["O", 0.4895, 0.2317, 0.5542], ["O", 0.3059, 0.4511, 0.5457], ["O", 0.0923, 0.8457, 0.5827], ["O", 0.0001, 0.8355, 0.8128], ["Tb", 0.3844, 0.8114, 0.7803], ["Tb", 0.6314, 0.1521, 0.5955], ["O", 0.5469, 0.2628, 0.217], ["O", 0.9875, 0.0244, 0.5145], ["O", 0.2306, 0.5819, 0.7449], ["Si", 0.4038, 0.1941, 0.8167], ["O", 0.6822, 0.1846, 0.5039], ["O", 0.9021, 0.4205, 0.432], ["Tb", 0.2672, 0.0399, 0.5524], ["O", 0.6344, 0.665, 0.4375], ["O", 0.4284, 0.1871, 0.7548], ["O", 0.4473, 0.5175, 0.3655], ["Si", 0.6184, 0.5949, 0.3826], ["Tb", 0.3409, 0.4587, 0.7945], ["H", 0.9673, 0.571, 0.199], ["H", 0.764, 0.5098, 0.2476], ["H", 0.7198, 0.6576, 0.3059], ["H", 0.4878, 0.1633, 0.2225], ["H", 0.5103, 0.7095, 0.8561], ["H", 0.1248, 0.7505, 0.8354], ["H", 0.7885, 0.1156, 0.8882], ["H", 0.9637, 0.8979, 0.9138]]}, "definitions": "The barrier for holes is the channel's valence edge less the insulator's, and that for electrons is the insulator's conduction edge less the channel's. By our own rule, the glass's valence edge passes over one filled level for every 20 anions, which in oxides usually puts it 0.2 to 0.7 eV under the highest, and with nitrogen can put it further. Its conduction edge passes over up to as many empty levels that are spread over fewer than ten atoms.", "run_times": ["r²SCAN and HSE06 on the channel in our DFT code, 2 runs (3 to 12 atoms): 22 to 28 s each on 16 vCPUs (AMD EPYC, Intel Xeon).", "melt, quench and vibrations of the glass with PET-MAD, 6 runs (112 atoms): 1,760 to 2,272 s each on 4 vCPUs (AMD EPYC, Intel Xeon).", "r²SCAN relaxation of the glass in our DFT code, 6 runs (112 atoms): 105 to 449 s each on 16 vCPUs (AMD EPYC, Intel Xeon).", "levels of the glass in our DFT code, once with HSE06 and twice with dielectric-dependent PBE0, 6 runs (112 atoms): 232 to 529 s each on 16 vCPUs (AMD EPYC, Intel Xeon).", "melt and quench of the film with PET-MAD, 16 runs (124 atoms): 1,040 to 4,933 s each on 4 vCPUs (AMD EPYC, Intel Xeon).", "relaxation of the sheet on the film with PET-MAD and D3, 16 runs (160 atoms): 317 to 821 s each on 4 vCPUs (AMD EPYC, Intel Xeon).", "r²SCAN+rVV10 relaxation of the stack in our DFT code, 16 runs (160 atoms): 62 to 259 s each on 16 vCPUs (AMD EPYC, Intel Xeon)."]}